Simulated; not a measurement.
{"formula": "MgSb2F12", "space_group": "C2", "property": "spin–orbit splittings at the band edges", "method": {"name": "r²SCAN with spin–orbit coupling", "program": "dft", "known_error": "In our tests on 11 semiconductors with no atom heavier than tellurium, r²SCAN's split-off energies were typically 5% under the measured ones (in Carrier and Wei, arXiv:cond-mat/0403409), while its gaps are usually too narrow, and its spin splittings have had only one test against measurement (Sakano et al., arXiv:1205.3005)."}, "notes": ["The bands, and so the gap, were made self-consistent with spin–orbit coupling, with no atom moved.", "Coordinates of k are in the reciprocal axes of the conventional cell.", "The remaining notes are on the crystal's structure and ground state.", "The gap of a halide in r²SCAN+rVV10 is typically 25 to 35% too narrow, by our tests."], "caution": "The crystal's structure or ground state is in some doubt; see the notes after the results.", "values": {"r²SCAN_gap_without_the_coupling_eV": 5.41, "r²SCAN_gap_with_the_coupling_eV": 5.42, "valence_top_at": "near k = (0.27, 0.98, −0.22)", "conduction_bottom_at": "Γ", "valence_spin_splitting_meV": 1, "conduction_spin_splitting_meV": 0, "conduction_spin_splitting_coefficient_α_eV_Å": "under 0.05"}, "structure": {"cell": {"a": 4.894, "b": 8.456, "c": 9.285, "beta": 100.61}, "sites": [["Mg", "2a", 0, 0, 0], ["Sb", "4c", 0.0932, 0.6668, 0.2653], ["F", "4c", 0.0931, 0.8254, 0.8723], ["F", "4c", 0.1255, 0.5188, 0.872], ["F", "4c", 0.1487, 0.1558, 0.8724], ["F", "4c", 0.1986, 0.6712, 0.6326], ["F", "4c", 0.202, 0.3289, 0.6339], ["F", "4c", 0.2149, 0.0009, 0.6329]], "relaxed_in": "r²SCAN+rVV10", "starting_structure": "a guess, made by putting other elements into another crystal's structure, and relaxing or resizing it with learned potentials"}, "ground_state": {"method": "r²SCAN+rVV10", "program": "dft", "energy_above_hull_meV_per_atom": 9, "magnetic_order": "none"}, "notes_on_the_results": {"notes": ["Without the coupling, neither edge is a threefold level that lies clear of the other bands, so no split-off energy is given.", "Spins at the valence edge: the band's two branches lie 1.3 meV apart. The edge is a valley away from the k-points at which time reversal makes them meet, so it has no linear coefficient.", "Spins at the conduction edge: the band's two branches lie within 1 meV of each other. Near Γ they have no splitting that is linear in k, or one with a coefficient under 0.05 eV Å.", "The remaining notes are on the crystal's structure and ground state.", "The crystal's relaxation began in space group P1 with 15 atoms in the primitive cell, and ended within 0.03 Å of the higher symmetry of space group C2.", "The crystal lies 9 meV per atom above another structure of this formula, one built by analogy with a form of MnSb₂F₁₂, in space group P-1."]}, "run_times": {"this_property": ["r²SCAN single point (15 atoms, 60 k-points): 16 s on 4 vCPUs (AMD EPYC).", "r²SCAN single point (15 atoms, 224 k-points): 16 s on 16 vCPUs (AMD EPYC).", "r²SCAN single point with band energies (15 atoms, 60 k-points, bands at 209 k-points): 29 s on 16 vCPUs (Intel Xeon).", "r²SCAN single point with band energies (15 atoms, 60 k-points, bands at 30 k-points): 23 s on 4 vCPUs (AMD EPYC).", "r²SCAN+SOC single point with band energies (15 atoms, 60 k-points, with a search for the band edges over many further k-points): 41 s on 16 vCPUs (AMD EPYC).", "Together these used 26 vCPU-minutes."]}}